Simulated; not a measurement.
{"formula": "YMg2Sn3", "space_group": "Cmmm", "property": "Bader charges", "method": {"name": "r²SCAN, with Bader's analysis of the density", "program": "our DFT code", "known_error": "In our tests on over 100 crystals, our DFT code's and VASP's mean charges of an element differed by 0.01 e in the median, and by about 0.3 e at most, in perchlorates, where our DFT code's match a calculation with all the electrons."}, "notes": ["Sites are numbered by element in the order of the structure's list, and are given only where an element's atoms differ by 0.05 e or more.", "A Bader charge is not an oxidation state: in a salt it's usually smaller, and in an alloy it also counts how the atoms share the space.", "Our own script averages the atoms' charges, and gives any maximum of the density on a bond between two like atoms of a non-metal or metalloid to those atoms.", "Electrons between the atoms, as in an electride, count as an atom's unless the density has a maximum there.", "The values leave out spin–orbit coupling."], "structure": {"cell": {"a": 4.687, "b": 14.37, "c": 4.317}, "sites": [["Y", "2a", 0, 0, 0], ["Mg", "4i", 0, 0.3286, 0], ["Sn", "2c", 0.5, 0, 0.5], ["Sn", "4j", 0, 0.1705, 0.5]], "relaxed_in": "r²SCAN", "starting_structure": "a calculated one from the Alexandria database"}, "values": {"mean_charges_e": {"Y": 1.46, "Mg": 1.43, "Sn": -1.44}, "charges_of_unlike_sites_e": {"Sn1": -1.39, "Sn2": -1.46}, "mean_basin_volumes_Å3": {"Y": 17.5, "Mg": 8.2, "Sn": 37.2}}, "ground_state": {"method": "r²SCAN", "program": "our DFT code", "energy_above_hull_meV_per_atom": 84, "magnetic_order": "none"}, "run_times": {"this_property": ["Our DFT code, r²SCAN single point with Bader charges (6 atoms, 648 k-points): 22 s on 4 vCPUs (AMD EPYC)."]}}